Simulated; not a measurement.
{"formula": "NdFeGe2", "space_group": "P-1", "property": "phonon-limited electrical resistivity", "method": {"name": "An attempt at harmonic phonons and their coupling to the electrons by linear response in r²SCAN, without spin–orbit coupling, and then at the Boltzmann equation, whose result our own script scales to the converged plasma energy", "program": "our DFT code", "known_error": "In our tests it gave 0.35 to 1.6 times the measured resistivities of 37 compounds, and typically 0.85 times, but no crystal in those tests has 4f moments."}, "notes": ["The 4f moments of Nd, which would scatter the carriers too, are left out.", "The remaining notes are on the crystal's structure and ground state.", "Nd is calculated as trivalent, with its 4f electrons held in the core, so their moment and levels are left out. Its PAW file is pslibrary's, regenerated with an added f projector that was set by agreement with VASP.", "r²SCAN puts the magnetic metals Cr, Fe and Co too low in energy beside many of their compounds, so one that has been made can seem unstable, most of all where that element is among its competing phases.", "r²SCAN can give a metal moments that are too large, or that the real one lacks, and can choose the wrong order."], "caution": "Some of these results are doubtful; see the notes after them.", "values": {"resistivity_300K_microohm_cm": null}, "structure": {"cell": {"a": 4.273, "b": 4.418, "c": 8.465, "alpha": 104.19, "beta": 90.04, "gamma": 90.24}, "sites": [["Nd", "2i", 0.2471, 0.1197, 0.2103], ["Fe", "2i", 0.2321, 0.3699, 0.622], ["Ge", "2i", 0.248, 0.445, 0.9075], ["Ge", "2i", 0.2633, 0.7961, 0.5]], "relaxed_in": "r²SCAN", "starting_structure": "a calculated one from the Materials Project"}, "ground_state": {"method": "r²SCAN", "program": "our DFT code", "energy_above_hull_meV_per_atom": 52, "magnetic_order_without_4f_moments": "antiferromagnetic"}, "notes_on_the_results": {"notes": ["No value is given. The ground state has moments, which a run in PBEsol didn't keep, and this calculation is of the crystal without them.", "The run's numbers follow all the same. They may be far off.", "Our DFT code relaxed the crystal again in r²SCAN, where its volume is 4.3% smaller, its cell's proportions change by 3%, its atoms move by up to 0.15 Å and its space group becomes P2_1/m. Linear response gave its harmonic phonons and their coupling to the electrons, on a mesh that stands for a supercell 12 Å wide. The electrons' smearing of 0.4 eV, with which the phonons were calculated, can hide a weak charge-density wave. For the sums over the Fermi surface, the phonons and their coupling were interpolated onto a much denser mesh.", "By the Boltzmann equation, phonons give a perfect crystal 30.6 μΩ cm at 300 K, as the inverse of its mean conductivity. Its principal values are 24.5 at 1° to a, 25.5 along b and 55.7 at 13° to c.", "Carriers, in r²SCAN: a plasma energy of 3.07 eV, 0.38 states per eV per atom at the Fermi level, and a root mean square speed of 0.42 × 10⁶ m/s. The plasma energy is a root mean square over directions. Its principal values are 2.17 at 9° to c, 3.44 at 1° to b and 3.44 at 5° to a. The density of states is averaged over much less than 0.1 eV, and a mean over that range differs from it.", "Scattering: λ = 0.25, and λ_tr = 0.26 with each collision counted by how much it turns the current. Half of λ_tr comes from phonons under 16.2 meV. The lifetime, by Drude's formula, is 16.9 fs.", "In μΩ cm, the resistivity is 1207 λ_tr over the square of the plasma energy in eV, times 0.95 for how fully 300 K excites the phonons, and times 0.98 for the rest: the current favours the states that scatter least, and the bands change within kT of the Fermi level. With only the temperature and the phonons' excitation changed, as in Ziman's formula, it rises by 0.364% per K at 300 K, and falls to 4.78 μΩ cm at 77 K, where that formula errs high. Half of the resistivity at 77 K comes from phonons under 14.0 meV.", "The mean free path, weighted by the current, is 7.86 nm. A square wire 8 nm wide along b, the best of three directions at right angles, would have 47.0 μΩ cm, if its walls scatter every electron diffusely. Wires in other directions may differ: in our two tests on cubic metals, they gave up to 7% more in NiAl, and about twice as much in ReO₃.", "By Drude's formula, the resistivity is scaled from the plasma energy on the Fermi surface's mesh to the converged one. The mean free path isn't scaled, and its change with the mesh isn't given. With an eighth of the points on the mesh for the Fermi surface, the resistivity comes out 2% lower, and changes by up to 2% along single directions, and the wire's differs by 1%. The full mesh's density of states is within 3% of the converged one. The phonons' own mesh wasn't refined. At q = (0, 0, 0.5), q = (0, 0.5, 0.5), q = (0.5, 0, 0), q = (0.5, 0, −0.5), q = (0.5, 0.5, 0) and q = (0.5, 0.5, −0.5) in the reciprocal axes of the cell that it relaxes to, in another space group, where a distortion would double the primitive cell, the phonons are merely interpolated, so an instability there could be missed.", "The remaining notes are on the crystal's structure and ground state.", "The crystal's relaxation began in space group Cmcm with 8 atoms in the primitive cell, and didn't keep that symmetry.", "Against the structure on which the magnetic orders were first compared, the lowest one's relaxation strains the crystal by up to 2.0% and shifts atoms by up to 0.27 Å."]}, "run_times": {"this_property": ["Our DFT code, r²SCAN single point (8 atoms, 60 k-points): 8 s on 4 vCPUs (Intel Xeon).", "Our DFT code, r²SCAN relaxation, 2 runs (8 atoms): 17 s (270 k-points, 7 steps) and 26 s (576 k-points, 4 steps) on 16 vCPUs (AMD EPYC).", "Our DFT code, r²SCAN DFPT electron–phonon coupling with its ground state, Boltzmann resistivity and Eliashberg equations (8 atoms, 324 k-points, 12-point q-mesh, 6,144-point fine k- and q-mesh): 30 min on 60 vCPUs (AMD EPYC).", "Together these used 30 vCPU-hours."]}}